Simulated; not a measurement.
{"formula": "BaMg2Bi2", "space_group": "P-3m1", "property": "point defect", "of": {"defect": "Mg on Ba's site"}, "method": {"name": "HSE06 supercell at one k-point, with the atoms held where r²SCAN+rVV10 left them after a search in PBEsol, and corrected for its size", "program": "VASP 6.6.1, with our DFT code for the band gap and the permittivities, and pydefect 0.10.1 for the correction", "known_error": "This sort of defect wasn't checked systematically, but donors' levels deeper than 0.1 eV were 0.3 eV from measured ones on average, and anion vacancies' 0.5 eV."}, "notes": ["Charges from +2 to −2 were calculated, in a supercell of 50 atoms whose images lie 11.8 Å apart. There, at one mean-value k-point, away from Γ, VASP relaxed 13 defect structures with PBEsol, and then, with r²SCAN+rVV10, the best at each charge that the defect held. A relaxation stops, often at its first step in the second functional, once it is predicted to gain under 4 meV more in the first or 8 meV in the second, and that gain is counted. One that runs out of steps may have up to 50 meV left. The size correction (after Kumagai and Oba) uses a static permittivity of 15.5 to 17.2 by axis.", "An electron that might trap itself beside it wasn't sought. Places off the site weren't searched at a charge of 0, and so small an ion may lie lower at one. Only the nearest neighbours are listed, so longer bonds may be left out.", "The remaining notes are on the crystal's structure and ground state.", "The ground state's two gaps alone don't show whether spin–orbit coupling has inverted the bands.", "Without spin–orbit coupling, the gap in r²SCAN+rVV10 of a compound of Pb, Bi or Po can be far wider than the real one, as it is in PbTe and Bi₂Te₃.", "With spin–orbit coupling a gap in r²SCAN+rVV10 is usually too narrow, unless the bands are inverted, so it needn't be nearer the real one than the gap without."], "structure": {"cell": {"a": 4.864, "c": 8.247}, "sites": [["Ba", "1a", 0, 0, 0], ["Mg", "2d", "1/3", "2/3", 0.3778], ["Bi", "2d", "1/3", "2/3", 0.7357]], "relaxed_in": "r²SCAN+rVV10", "starting_structure": "a measured one from the Crystallography Open Database"}, "values": {"host_band_gap_eV": 1.12, "stable_charges": [0], "transition_levels": []}, "ground_state": {"method": "r²SCAN+rVV10", "program": "our DFT code", "energy_above_hull_meV_per_atom": 0, "magnetic_order": "none"}, "notes_on_the_results": {"notes": ["VASP then ran HSE06 on one of the defect's structures and on the perfect cell, with the atoms held. Those are the states that were stable in r²SCAN or might become so, and the hybrid hasn't tested any other charge. The valence-band top is the perfect cell's highest level, moved by r²SCAN's step from its k-point to the true top, and the gap of 1.1 eV is HSE06's by our DFT code. These values leave out spin–orbit coupling, which narrows the ground state's gap by 0.59 eV.", "The defect is neutral at every Fermi level, with no level found in the gap. No positive state was found to be stable in the gap. No negative state was found to be stable in the gap.", "Counting from the valence-band top, the study from r²SCAN+rVV10's energies, in the same gap, has no level in the gap.", "At a charge of 0, it has 6 Bi at 3.37 to 3.41 Å and 6 Mg at 4.19 to 4.23 Å, where Ba had 6 Bi at 3.56 Å and 6 Mg at 4.19 Å."]}, "run_times": {"this_property": ["Our DFT code, r²SCAN single point, 2 runs (5 atoms): 4 s (75 k-points) and 6 s (288 k-points) on 4 vCPUs (AMD EPYC).", "Our DFT code, r²SCAN single point with band energies, 4 runs (5 atoms): from 5 s (75 k-points, bands at 12 k-points) to 8 s (75 k-points, bands at 68 k-points) on 4 vCPUs (AMD EPYC), summing to 26 s.", "Our DFT code, HSE06 single point with band energies (5 atoms, 144 k-points, bands at 2 k-points): 38 s on 16 vCPUs (AMD EPYC).", "Our DFT code, r²SCAN DFPT Γ-point phonons, permittivity and Born charges with their ground state (5 atoms, 196 k-points, 847-point k-mesh for the density and further k-points of its own for the field's response): 57 s on 16 vCPUs (AMD EPYC).", "pydefect, finite-size charge corrections, 12 runs: 2 s each on 4 vCPUs (AMD EPYC), summing to 24 s.", "Its runs, timed or not, include those on the perfect crystal, and the semilocal search for the defect's structures."]}}